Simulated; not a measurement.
{"fragment": "CH3NHCH2", "formula": "C2H6N", "face": "Ni(111)", "about": "Part of a network of reactions for the thermal atomic layer deposition of Ni on itself. The slab was cut from the crystal at rev-vdW-DF2's lattice (a = 3.497 Å), and is 6.1 Å thick, with its lowest 50% of atoms held. It's a magnet in rev-vdW-DF2, with up to 0.7 μB on an atom, and the learned potentials that proposed its structures take no spin. In rev-vdW-DF2's tests of this slab with Cl, CO and an adatom, a finer k-mesh than the energies' moved an energy of adsorption by up to 0.01 eV (0.8%), a wider cell (where the site was the same) by 0.007 eV (0.4%), and more held layers by 0.01 eV (0.6%), where the percentages are of those energies' mean size. r²SCAN+rVV10 makes the clean slab a stronger magnet than rev-vdW-DF2 does (0.81 μB an atom against 0.65), and can stand apart on it: counted from CH₄ and H₂, it puts a C atom 0.48 eV higher, against at most 0.13 on the pure metals without spin.", "method": "Plane-wave PAW DFT. rev-vdW-DF2 made the structures and vibrations, from starts that learned potentials proposed, and r²SCAN+rVV10, optB88-vdW and RPBE are single points on those structures. optB88-vdW is close kin to rev-vdW-DF2, so their agreement shows little, and RPBE has no dispersion, so it binds large fragments too weakly. A star marks what is adsorbed. Each fragment is alone in its cell on a clean face, where a film that grows is crowded and rough. Energies are electronic, with no zero-point energy unless they say so. The slab is Ni64, with its lowest 32 atoms held, in a cell of 0.85 nm² by 22.5 Å, with a dipole correction. Its k-mesh is 2×2 shifted for structures and 3×3 shifted for energies, which are extrapolated from a Gaussian smearing of 0.2 eV. Each energy had a search for lower electronic states. rev-vdW-DF2's also tested for a magnet, and the other methods have spin only where it found one. Free molecules and solids were relaxed in rev-vdW-DF2 too, in cells and meshes of their own, and each method has one cutoff for them and the slab. Atoms count as bonded within 1.22 times the sum of their covalent radii plus 0.1 Å, and hollows of different stacking aren't told apart. Wavenumbers are with the slab held still, so by the reduced mass the stretch of a bond to one of its atoms is too low, by up to about half where that atom is much the lighter.", "search": "The learned potential PET-MAD relaxed 112 starts, which were made by docking it at random sites. It then tried 64 changes to the lowest. Another learned potential relaxed 144 more starts. DFT relaxed 3 of the proposed structures.", "known_errors": ["Against 9 binding energies of H, O and small molecules on Ru, Rh and Ir, derived from measurements, the mean absolute error was 0.33 eV (29% of the mean size) in rev-vdW-DF2, 0.49 (43%) in r²SCAN+rVV10, 0.33 (29%) in optB88-vdW and 0.29 (25%) in RPBE. In rev-vdW-DF2, all of them were too strong. RPBE's error is mostly that of NH₃ and two alkanes, which it binds too weakly or not at all. In rev-vdW-DF2, 7 differences between them of over 0.2 eV (0.61 on average) were 25% off, and 100% had the right sign. So rev-vdW-DF2 missed our pass mark (0.2 eV and 25%, with differences under 50% off and 85% right in sign). Trends between faces are barely tested. No measured case had a halogen, a precursor or a large ligand, or was on Mo or a compound.", "A random 75 early fragments were searched again, about three times as hard and from another seed. In rev-vdW-DF2 that found a state over 0.1 eV lower (3% of a mean formation energy) in 6 of them, by at most 0.8 eV. The larger ones among them had had about 50 to 65 starts on PET-MAD, where later ones have 112."], "formation_energy_eV": {"reaction": "2 CH4(g) + NH3(g) → CH3NHCH2* + 2.5 H2(g)", "rev-vdW-DF2": 1.25, "r²SCAN+rVV10": 1.4, "optB88-vdW": 1.26, "RPBE": 2.61, "range": "1.36 eV, 83% of their mean size (0.15 eV without RPBE)", "signs": "agree"}, "in_rev-vdW-DF2": {"bonded": "C to 2 Ni; N to 1 Ni", "bonds_to_the_slab_Å": {"C1–Ni(s)": [2.04, 2.16], "N4–Ni(s)": [1.97]}, "own_bonds_Å": {"C1–H2": 1.12, "C1–H3": 1.11, "C1–N4": 1.47, "N4–H5": 1.03, "N4–C6": 1.48, "C6–H7": 1.1, "C6–H8": 1.1, "C6–H9": 1.1}, "bader_charge_e": -0.1, "bader_charges_e": {"C1": 0.02, "H2": 0.04, "H3": 0.05, "N4": -0.97, "H5": 0.37, "C6": 0.3, "H7": 0.03, "H8": 0.01, "H9": 0.04}, "work_function_eV": {"clean": 5.33, "with_it": 4.07}, "d_band_centre_of_the_bonded_atoms_when_clean_eV": -1.46, "moment_of_the_cell_μB": {"clean": 41.45, "with_it": 40.59}, "largest_move_of_a_slab_atom_Å": 0.12, "wavenumbers_cm-1": "86 106 156 196 236 300 314 392 478 817 911 1008 1044 1070 1129 1206 1327 1384 1395 1430 1437 2793 2887 2916 2990 3030 3341", "poses_and_their_eV_above_it_on_the_structures_mesh": [["C to 2 Ni; N to 1 Ni", 0.0], ["C to 1 Ni; N to 1 Ni", 0.01]], "structure_Å": "C1 0.00 0.00 1.74; H2 0.86 0.63 2.07; H3 0.08 -0.97 2.27; N4 -1.25 0.70 2.03; H5 -1.97 0.04 2.33; C6 -1.18 1.84 2.98; H7 -0.45 2.57 2.59; H8 -0.86 1.49 3.97; H9 -2.16 2.32 3.03; Ni(s) -0.24 -1.17 0.09; Ni(s) 0.98 0.93 0.06; Ni(s) -1.56 0.98 0.11"}, "run_times": ["a search for a fragment's poses with the learned potential PET-MAD (73 atoms): 519 s on 16 vCPUs (Intel Xeon).", "relaxations with a learned potential, and not DFT (73 atoms): 22 s on one shared H100.", "rev-vdW-DF2 relaxation of a slab, 4 runs (64 to 73 atoms): 78 to 590 s each on 16 vCPUs (AMD EPYC, Intel Xeon).", "rev-vdW-DF2 single point on a slab, with a search for lower electronic states, 4 runs (64 to 73 atoms): 145 to 335 s each on 16 vCPUs (AMD EPYC, Intel Xeon).", "r²SCAN+rVV10 single point on a slab, with a search for lower electronic states, 2 runs (64 to 73 atoms): 429 to 550 s each on 16 vCPUs (AMD EPYC, Intel Xeon).", "optB88-vdW single point on a slab, with a search for lower electronic states, 2 runs (64 to 73 atoms): 151 to 158 s each on 16 vCPUs (AMD EPYC).", "RPBE single point on a slab, with a search for lower electronic states, 2 runs (64 to 73 atoms): 124 to 316 s each on 16 vCPUs (AMD EPYC, Intel Xeon).", "rev-vdW-DF2 force constants of an adsorbate by finite differences in the DFT code, 2 runs (73 atoms): 493 to 881 s each on 16 vCPUs (AMD EPYC, Intel Xeon)."]}